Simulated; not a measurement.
{"reaction": "[Fe(C₂H₈N₂)(H₂O)₄]²⁺ ⇌ [Fe(C₂H₈N₂)(OH)(H₂O)₃]⁺ + H⁺", "what": "Loss of a proton from Fe(II) with 1 × ethylenediamine, at a net charge of +2", "ligand": {"name": "ethylenediamine", "as_a_neutral_molecule": "C₂H₈N₂", "SMILES_without_its_movable_protons,_and_with_its_donors_numbered": "[NH2:1]CC[NH2:2]"}, "about": "An equilibrium in water at 25 °C and infinite dilution, of the sort that decides what wet etches, cleans and polishes dissolve and keep in solution. A complex here has one central atom, and is given in its lowest form found, with whatever number of bound waters that has. Ions and ligands are crossed to fill series, so many of these species would really precipitate, polymerise or react further, or form too slowly to be seen, and none of that is considered.", "series": ["Loss of a proton from M(II) with 1 × ethylenediamine, at a net charge of +2", "Loss of a proton from Fe(II) with 1 × L, at a net charge of +2", "Loss of a proton from Fe(II) with n × ethylenediamine, at a net charge of +2", "Loss of a proton from Fe(II) with 1 × ethylenediamine, at a net charge of q"], "method": {"solvent": "There are two models of the water, both inside a continuum. The fuller one gives each solute 12 explicit outer waters, beyond any that are bound to its centre. The other has no outer waters. The continuum has no hydrogen bonds, and hydrates small or highly charged ions too weakly, so without outer waters a reaction that neutralises charge is often too favourable by many powers of ten.", "structures": "The learned potential OrbMol-v2, with a cheap continuum and corrections from DFT, searched the number of bound waters, the donors, the protons' places, the shape and the conformation. The lowest forms were then relaxed in B3LYP-D4 by PySCF, in C-PCM water with SMD's radii, with def2-SVP on H to F, def2-TZVP on heavier atoms (less the main groups' f functions), and diffuse functions on N, chalcogens and halogens. They were ranked by their free energy in ωB97M-V, the main method, less 8 kJ/mol for each bound water, which is our estimate of its gain from outer waters. The lowest was given outer waters, as were any close second and any likely form with one or two more bound waters, which may last only among outer ones. The lowest of those was then taken, by that method and the potential's vibrations, or by DFT's own where those were in doubt. It's used in every method. The model with no outer waters uses the form from which that cluster was begun, which needn't be its own lowest. Except under its clusters, a species is described below as it is with no outer waters.", "outer_waters": "The learned potential searched about 250 arrangements of the outer waters on that form, and B3LYP-D4 relaxed the whole of the likeliest cluster in which the solute keeps its protons and ligands. Its vibrations are from one-sided differences of DFT's forces, less the potential's estimate of their anharmonic error. A solute X has the chemical potential of X(H₂O)₁₂, less that of (H₂O)₁₂ at a twelfth of the liquid's concentration. One minimum so stands for the liquid's many arrangements. Bound waters may come off as it relaxes, which leaves more than 12 outer ones, and those further ones are subtracted at water's own chemical potential. The solute's conformation isn't searched again among the waters, so it may keep an inner hydrogen bond that they would really open. A free ligand, or an ion with only water's ligands, usually has the mean of two or three independent searches. Any CCSD(T) value with outer waters is ωB97M-V's, plus what CCSD(T) changes in the reaction without them, in which each proton is for this counted as H₃O⁺ less H₂O. There is none if a species has another form among the waters.", "free_energies": "All methods share the terms for nuclear motion: a rigid rotor with B3LYP-D4's unscaled harmonic vibrations, from differences of its forces, with Grimme's free-rotor entropy for modes under about 100 cm⁻¹. Small imaginary wavenumbers, which waters' nearly free turns often give, count as real. The terms include the spin's multiplicity and the symmetry number, which for a complex and its clusters is that of its donors on the nearest ideal polyhedron, halved if it's chiral and its ligand isn't. A linear complex has the whole molecule's, if that is larger. Other forms, conformers and orbital degeneracy aren't counted. Solutes are at 1 mol/L, and water is the pure liquid.", "energies": "Final energies are single points by PySCF, in the def2-TZVPD basis with density fitting, in SMD's continuum of water at 25 °C, with SMD18's radii for Br and I and at least 2 Å for each metal. Elements past Kr have def2's scalar-relativistic core potentials, and there is no other relativity, no spin–orbit coupling and no counterpoise correction. The second continuum is C-PCM, with 1.2 times the van der Waals radii (1.32 Å for H, and at least 2.4 Å for metals) and no surface tensions. The values in a vacuum are on the same structures. There most ions with two or more negative charges don't bind their last electrons, which only the basis holds in. Open shells are unrestricted. Several fillings of the centre's open shell were tried where its levels lie close.", "water": "With outer waters, a water molecule's chemical potential is the step from (H₂O)₁₂ to (H₂O)₁₃, by the means of about 16 searches of each. Without them, it's that of one molecule in the continuum, at 55.34 mol/L.", "protons": "With outer waters, the proton's chemical potential is calculated, as the step from (H₂O)₁₂ to H⁺(H₂O)₁₂. Without them it isn't calculated: its hydration free energy is −1112.5 kJ/mol, which Tissandier and colleagues derived from measurements (as given by Kelly, Cramer and Truhlar, J. Phys. Chem. B 111, 408).", "properties": "Charges, spins and Wiberg's bond orders are of ωB97M-V's orbitals in SMD, in intrinsic atomic orbitals that are built on the free atoms' Hartree–Fock orbitals. The frontier levels are that calculation's too, where the lowest empty one is often a diffuse state, and the dipole is about the centre of mass.", "tests": "Of 464 species that were searched again with twice the starts, 13 came out over 14 kJ/mol lower with outer waters, which is 2.5 powers of ten in a constant, and 13 as much higher. The largest fall was 25 kJ/mol. Of 925 searches of outer waters on ions that had several, 1 ended over 25 kJ/mol above their middle one, or the lower of two. Such a stray is left out, but wouldn't be noticed in a complex with a ligand, which nearly always has only one. In 189 reactions with no outer waters, ωB97M-V/def2-QZVPPD was 2.9 kJ/mol from the main method on average (4.2% of their free energies' mean size). In 189 reactions with no outer waters, ωB97M-V by Psi4 was 0.9 kJ/mol from the main method on average (1.3% of their free energies' mean size).", "runs": "The runs below include those on rival forms, whose warnings needn't apply to the forms that are used."}, "results": [{"model": "with 12 outer waters", "equation": "[Fe(C₂H₈N₂)(H₂O)₄]²⁺ ⇌ [Fe(C₂H₈N₂)(OH)(H₂O)₃]⁺ + H⁺", "known_error": "Against 183 pKa values of complexes and oxoacids that were measured, or follow from measured constants, ωB97M-V's values with 12 outer waters were 1.6 powers of ten off on average (26% of their mean size), with a mean error of −0.3. The other methods' average misses were: PBE0-D3(BJ) 2.2, r²SCAN-D4 2.6, CCSD(T) 2.1 (on 81). Between like-charged cases that differ only in the ion or the ligand, the 1548 changes were off by 55% of their measured mean size, and 90% of the 1221 of a power of ten or more had the right sign. Within one oxidation state, the 563 changes were off by 80% of their measured mean size, and 85% of the 362 of a power of ten or more had the right sign. The check of ωB97M-V, whose marks were 2 powers of ten, 50% and 85%, was missed. For the 27 with this case's charges, the mean error was −0.4, with a standard deviation of 1.6. Too few have this ion or this ligand to give an error for those.", "scatter": "Independent searches of one solute's outer waters scatter by about 6 kJ/mol, which here is a standard deviation of about 1.4 in the value.", "pKa": {"ωB97M-V": 8.0, "PBE0-D3(BJ)": 7.1, "r²SCAN-D4": 5.5}, "agreement": "The 3 methods agree in sign, and span 2.5, or 31% of ωB97M-V's value. They share the structures and the model of the water, whose errors aren't in that spread."}, {"model": "with no outer waters", "equation": "[Fe(C₂H₈N₂)(H₂O)₄]²⁺ ⇌ [Fe(C₂H₈N₂)(OH)(H₂O)₃]⁺ + H⁺", "known_error": "Against 184 pKa values of complexes and oxoacids that were measured, or follow from measured constants, ωB97M-V's values with no outer waters were 3.7 powers of ten off on average (61% of their mean size), with a mean error of −1.6. The other methods' average misses were: PBE0-D3(BJ) 3.7, r²SCAN-D4 3.6, LC-ωPBE-D3(BJ) 3.8, CCSD(T) 4.3 (on 98). Between like-charged cases that differ only in the ion or the ligand, the 1583 changes were off by 91% of their measured mean size, and 87% of the 1256 of a power of ten or more had the right sign. Within one oxidation state, the 564 changes were off by 118% of their measured mean size, and 85% of the 363 of a power of ten or more had the right sign. The check of ωB97M-V, whose marks were 2 powers of ten, 50% and 85%, was missed. For the 27 with this case's charges, the mean error was −3.1, with a standard deviation of 2.6. Too few have this ion or this ligand to give an error for those.", "pKa": {"ωB97M-V": 8.6, "PBE0-D3(BJ)": 11.6, "r²SCAN-D4": 9.3, "LC-ωPBE-D3(BJ)": 11.8}, "agreement": "The 4 methods agree in sign, and span 3.2, or 37% of ωB97M-V's value. They share the structures and the model of the water, whose errors aren't in that spread.", "in_another_continuum": {"ωB97M-V in C-PCM": 7.8}}], "free_energy's_parts_kJ_per_mol": {"ωB97M-V energy in a vacuum": 700.8, "ωB97M-V SMD solvation": 517.0, "the protons' cited hydration": -1112.5, "B3LYP-D4 nuclear motion, with spin and symmetry": -56.2, "total with no outer waters": 49.0, "ωB97M-V change to the model with outer waters": -3.5, "total with 12 outer waters": 45.6}, "species": [{"species": "[Fe(C₂H₈N₂)(H₂O)₄]²⁺", "spin": "quintet", "spins_tried": ["quintet"], "ωB97M-V_⟨S²⟩": 6.006, "coordination_number": 6, "shape": "octahedral", "opposite_each_other": ["H₂O and H₂O", "H₂O and amine N of C₂H₈N₂", "H₂O and amine N of C₂H₈N₂"], "bonds_to_the_centre": [{"donor": "amine N of C₂H₈N₂", "B3LYP-D4_lengths_Å": [2.182, 2.186], "ωB97M-V_bond_orders": [0.21, 0.2]}, {"donor": "H₂O", "B3LYP-D4_lengths_Å": [2.166, 2.178, 2.19, 2.192], "ωB97M-V_bond_orders": [0.16, 0.15, 0.14, 0.14]}], "ωB97M-V_charges_e": {"Fe": 1.41, "C₂H₈N₂": 0.25, "H₂O, on average": 0.09}, "ωB97M-V_spin_on_the_centre": 3.78, "most_positive_proton": {"on": "O", "ωB97M-V_charge_e": 0.435, "B3LYP-D4_bond_length_Å": 0.971}, "ωB97M-V_levels_eV": {"highest filled": -8.653, "lowest empty": 0.462}, "ωB97M-V_dipole_D": 2.6, "ωB97M-V_SMD_solvation_energy_kJ_per_mol": -835.0, "B3LYP-D4_zero_point_energy_kJ_per_mol": 553.8, "symmetry_number": 2, "searched": {"relaxations by the learned potential": 528, "constitutions ranked by DFT": 42, "forms that DFT began to relax": 10}, "other_forms": [{"form": "[Fe(C₂H₈N₂)(H₂O)₃]²⁺", "spin": "quintet", "shape": "trigonal bipyramidal", "donors": {"amine N of C₂H₈N₂": 2, "H₂O": 3}, "free_energy_above_it_with_no_outer_waters_kJ_per_mol": {"ωB97M-V": 16.1, "PBE0-D3(BJ)": 12.2, "r²SCAN-D4": 16.1, "LC-ωPBE-D3(BJ)": 11.1}}, {"form": "[Fe(C₂H₈N₂)(H₂O)₅]²⁺", "spin": "quintet", "shape": "octahedral", "donors": {"amine N of C₂H₈N₂": 1, "H₂O": 5}, "free_energy_above_it_with_no_outer_waters_kJ_per_mol": {"ωB97M-V": 36.5, "PBE0-D3(BJ)": 33.3, "r²SCAN-D4": 30.5, "LC-ωPBE-D3(BJ)": 41.0}}], "B3LYP-D4_harmonic_wavenumbers_cm⁻¹": "54 59 74 83 92 107 112 115 118 124 132 161 176 219 240 244 278 291 304 316 328 335 340 356 416 470 489 498 511 531 542 611 871 880 964 1009 1017 1071 1094 1124 1270 1303 1334 1385 1419 1457 1464 1578 1579 1580 1585 1586 1590 3048 3052 3099 3111 3475 3478 3548 3550 3752 3753 3756 3758 3828 3830 3834 3835", "B3LYP-D4_atoms_Å": "Fe 0.000 0.000 0.000; N 0.509 1.958 -0.819; C -0.730 2.767 -0.811; C -1.484 2.537 0.492; N -1.775 1.095 0.656; H 0.897 1.911 -1.763; H 1.225 2.406 -0.240; H -0.519 3.841 -0.939; H -1.350 2.444 -1.662; H -0.861 2.855 1.343; H -2.403 3.145 0.505; H -2.042 0.897 1.623; H -2.581 0.834 0.082; O -0.651 -1.887 0.841; O 1.858 -0.863 -0.739; O -0.987 -0.614 -1.859; O 0.983 0.378 1.920; H -0.771 -1.929 1.804; H -1.446 -2.295 0.461; H 1.780 -1.495 -1.472; H 2.430 -1.294 -0.084; H -1.279 0.090 -2.460; H -0.541 -1.268 -2.420; H 1.803 -0.100 2.122; H 1.155 1.303 2.160", "its_clusters_with_outer_waters": [{"hydrogen_bonds_given_to_the_outer_waters": 9, "hydrogen_bonds_taken_from_them": 4, "ωB97M-V_charge_on_them_e": 0.36, "B3LYP-D4_bonds_to_the_centre_Å": {"amine N of C₂H₈N₂": [2.182, 2.206], "H₂O": [2.178, 2.202, 2.211, 2.228]}, "ωB97M-V_chemical_potential_less_that_with_no_outer_waters_kJ_per_mol": -12.2}], "the_first_cluster's_B3LYP-D4_atoms_Å": "Fe 0.000 0.000 0.000; N 0.189 2.137 -0.514; C -1.177 2.672 -0.671; C -2.065 2.135 0.444; N -2.037 0.657 0.424; H 0.734 2.304 -1.360; H 0.671 2.640 0.234; H -1.193 3.774 -0.665; H -1.564 2.339 -1.647; H -1.678 2.467 1.419; H -3.089 2.528 0.337; H -2.387 0.279 1.307; H -2.660 0.301 -0.305; O -0.703 -2.044 0.417; O 2.070 -0.622 -0.269; O -0.281 -0.553 -2.122; O 0.681 0.402 2.083; H -0.980 -2.260 1.345; H -1.485 -2.197 -0.167; H 2.152 -1.276 -1.005; H 2.375 -1.070 0.565; H -0.117 0.181 -2.773; H 0.365 -1.259 -2.349; H 1.341 -0.304 2.301; H 1.204 1.244 2.106; O 2.246 2.625 1.891; H 2.869 2.781 2.617; H 2.800 2.367 1.115; O -2.503 -2.144 -1.643; H -3.331 -1.653 -1.526; H -1.865 -1.491 -2.007; O 1.745 -2.453 -2.242; H 2.340 -2.776 -2.935; H 1.534 -3.221 -1.659; O 4.959 -1.347 3.504; H 5.693 -1.114 2.913; H 4.967 -0.654 4.183; O 1.252 -3.919 2.620; H 1.189 -4.172 1.676; H 0.373 -3.532 2.826; O 3.441 1.726 -0.450; H 4.397 1.570 -0.435; H 3.024 0.828 -0.419; O -1.234 -2.633 2.995; H -1.354 -1.729 3.391; H -2.041 -3.128 3.199; O 2.578 2.589 -2.938; H 2.536 3.557 -2.910; H 2.919 2.320 -2.051; O -1.422 -0.043 3.754; H -0.642 0.229 3.209; H -1.188 0.178 4.668; O 0.287 1.402 -3.884; H -0.394 2.091 -3.914; H 1.100 1.858 -3.553; O 2.543 -1.556 2.192; H 3.405 -1.485 2.665; H 2.157 -2.443 2.405; O 0.925 -4.131 -0.235; H 0.378 -4.887 -0.500; H 0.285 -3.403 -0.029"}, {"species": "[Fe(C₂H₈N₂)(OH)(H₂O)₃]⁺", "spin": "quintet", "spins_tried": ["quintet"], "ωB97M-V_⟨S²⟩": 6.007, "coordination_number": 6, "shape": "distorted octahedral", "opposite_each_other": ["H₂O and OH", "H₂O and amine N of C₂H₈N₂", "H₂O and amine N of C₂H₈N₂"], "bonds_to_the_centre": [{"donor": "amine N of C₂H₈N₂", "B3LYP-D4_lengths_Å": [2.216, 2.223], "ωB97M-V_bond_orders": [0.18, 0.18]}, {"donor": "OH", "B3LYP-D4_lengths_Å": [1.959], "ωB97M-V_bond_orders": [0.36]}, {"donor": "H₂O", "B3LYP-D4_lengths_Å": [2.274, 2.279, 2.29], "ωB97M-V_bond_orders": [0.12, 0.12, 0.11]}], "ωB97M-V_charges_e": {"Fe": 1.37, "C₂H₈N₂": 0.21, "H₂O, on average": 0.07, "OH": -0.78}, "ωB97M-V_spin_on_the_centre": 3.75, "most_positive_proton": {"on": "O", "ωB97M-V_charge_e": 0.426, "B3LYP-D4_bond_length_Å": 0.97}, "ωB97M-V_levels_eV": {"highest filled": -8.021, "lowest empty": 0.541}, "ωB97M-V_dipole_D": 7.51, "ωB97M-V_SMD_solvation_energy_kJ_per_mol": -318.0, "B3LYP-D4_zero_point_energy_kJ_per_mol": 518.9, "symmetry_number": 1, "searched": {"relaxations by the learned potential": 176, "constitutions ranked by DFT": 14, "forms that DFT began to relax": 9}, "other_forms": [{"form": "[Fe(C₂H₈N₂)(OH)(H₂O)₂]⁺", "spin": "quintet", "shape": "trigonal bipyramidal", "donors": {"amine N of C₂H₈N₂": 2, "H₂O": 2, "OH": 1}, "free_energy_above_it_with_no_outer_waters_kJ_per_mol": {"ωB97M-V": -4.5, "PBE0-D3(BJ)": -9.4, "r²SCAN-D4": -4.8, "LC-ωPBE-D3(BJ)": -11.1}}, {"form": "[Fe(C₂H₈N₂)(OH)(H₂O)]⁺", "spin": "quintet", "shape": "tetrahedral", "donors": {"amine N of C₂H₈N₂": 2, "OH": 1, "H₂O": 1}, "free_energy_above_it_with_no_outer_waters_kJ_per_mol": {"ωB97M-V": 7.4, "PBE0-D3(BJ)": -2.8, "r²SCAN-D4": 6.0, "LC-ωPBE-D3(BJ)": -6.2}}], "B3LYP-D4_harmonic_wavenumbers_cm⁻¹": "13i 66 69 71 87 116 124 131 132 137 139 142 158 185 206 235 262 282 286 338 349 375 387 446 450 457 469 483 510 560 594 867 879 956 998 1003 1064 1096 1120 1271 1299 1334 1387 1420 1458 1465 1576 1579 1585 1586 1589 3038 3046 3091 3107 3480 3486 3553 3558 3757 3759 3760 3817 3834 3836 3836", "B3LYP-D4_atoms_Å": "Fe 0.000 0.000 0.000; N -0.844 -1.021 -1.784; C -2.037 -1.772 -1.345; C -2.862 -0.922 -0.386; N -2.024 -0.495 0.754; H -0.172 -1.649 -2.229; H -1.104 -0.335 -2.496; H -1.692 -2.682 -0.827; H -2.667 -2.091 -2.192; H -3.751 -1.486 -0.060; H -3.215 -0.016 -0.903; H -1.911 -1.271 1.412; H -2.487 0.251 1.277; O 0.501 1.381 1.742; O 1.679 0.999 -1.163; O 1.076 -1.491 0.676; O -1.018 1.897 -0.781; H -0.362 2.551 -1.069; H 2.297 1.505 -0.612; H 1.861 -1.242 1.184; H 1.353 1.836 1.653; H -1.567 2.363 -0.130; H 2.237 0.368 -1.645; H 0.554 0.920 2.594", "forms_compared_with_outer_waters": {"about": "Each is from its own search, and as DFT left it. Their free energies are by ωB97M-V and the learned potential's vibrations, and are unsure by about 10 kJ/mol. ", "forms": [{"form": "[Fe(C₂H₈N₂)(OH)(H₂O)₃]⁺", "spin": "quintet", "shape": "octahedral", "donors": {"amine N of C₂H₈N₂": 2, "H₂O": 3, "OH": 1}, "free_energy_kJ_per_mol": 0}, {"form": "[Fe(C₂H₈N₂)(OH)(H₂O)₂]⁺", "spin": "quintet", "shape": "square pyramidal", "donors": {"amine N of C₂H₈N₂": 2, "H₂O": 2, "OH": 1}, "free_energy_kJ_per_mol": 10}]}, "its_clusters_with_outer_waters": [{"hydrogen_bonds_given_to_the_outer_waters": 8, "hydrogen_bonds_taken_from_them": 5, "ωB97M-V_charge_on_them_e": 0.01, "B3LYP-D4_bonds_to_the_centre_Å": {"amine N of C₂H₈N₂": [2.213, 2.215], "OH": [2.027], "H₂O": [2.241, 2.262, 2.273]}, "ωB97M-V_chemical_potential_less_that_with_no_outer_waters_kJ_per_mol": -22.8}], "the_first_cluster's_B3LYP-D4_atoms_Å": "Fe 0.000 0.000 0.000; N -0.985 -0.988 -1.720; C -2.055 -1.843 -1.172; C -2.824 -1.098 -0.085; N -1.896 -0.619 0.960; H -0.329 -1.545 -2.269; H -1.377 -0.295 -2.361; H -1.581 -2.739 -0.742; H -2.758 -2.183 -1.951; H -3.606 -1.757 0.328; H -3.326 -0.223 -0.522; H -1.660 -1.384 1.598; H -2.342 0.101 1.530; O 0.727 1.192 1.794; O 1.731 0.888 -1.113; O 1.087 -1.634 0.506; O -1.154 1.848 -0.608; H -0.585 2.360 -1.231; H 2.475 1.023 -0.485; H 1.946 -1.421 0.901; H 1.667 1.422 1.608; H -1.254 2.443 0.168; H 2.040 0.264 -1.828; H 0.764 0.602 2.586; O -0.932 2.097 -4.163; H -0.362 2.557 -3.510; H -1.764 1.918 -3.668; O 0.669 5.032 -0.134; H 0.185 4.527 0.560; H 1.524 5.255 0.265; O -0.769 3.423 1.609; H -0.218 2.649 1.890; H -1.302 3.683 2.375; O 3.451 -0.954 2.481; H 2.684 -0.860 3.094; H 4.197 -1.235 3.031; O -3.152 1.604 -2.526; H -2.584 1.701 -1.728; H -3.760 2.358 -2.497; O 0.721 3.176 -2.179; H 0.787 3.893 -1.504; H 1.256 2.423 -1.828; O 3.374 1.330 1.041; H 4.062 1.982 1.240; H 3.574 0.524 1.584; O 1.533 -3.045 -1.652; H 2.216 -3.704 -1.464; H 1.385 -2.546 -0.783; O 0.343 -0.207 -4.880; H -0.151 0.610 -4.605; H -0.328 -0.905 -4.916; O 1.035 -0.639 3.798; H 0.838 -0.533 4.740; H 0.551 -1.453 3.492; O -0.132 -2.710 2.534; H 0.217 -3.595 2.712; H 0.354 -2.377 1.705; O 2.342 -0.830 -3.070; H 1.626 -0.638 -3.722; H 2.082 -1.679 -2.637"}], "run_times": ["a search by a learned potential (OrbMol-v2, with a cheap continuum), with single points by B3LYP-D4 in C-PCM water in PySCF, 2 runs (3 to 31 atoms): 18 to 792 s each on 8 vCPUs (AMD EPYC).", "relaxation of the likeliest forms by B3LYP-D4 in C-PCM water, in PySCF, 2 runs (27 to 28 atoms): 1,221 to 2,431 s each on 16 vCPUs (AMD EPYC).", "a search by a learned potential (OrbMol-v2, with a cheap continuum), with single points and forces by B3LYP-D4 in C-PCM water in PySCF, 3 runs (27 to 31 atoms): 806 to 1,036 s each on 8 vCPUs (AMD EPYC).", "relaxation of the likeliest forms by B3LYP-D4 in C-PCM water, in PySCF, 3 runs (22 to 24 atoms): 147 to 508 s each on 8 vCPUs (AMD EPYC, Intel Xeon).", "relaxation of the likeliest forms by B3LYP-D4 in C-PCM water, in PySCF (3 atoms): 17 s on 4 vCPUs (AMD EPYC).", "vibrations by B3LYP-D4 in C-PCM water, in PySCF (3 atoms): 5 s on 4 vCPUs (AMD EPYC).", "def2-TZVPD single points in PySCF, in four functionals in SMD water, and in ωB97M-V also in C-PCM and a vacuum, 11 runs (3 to 28 atoms): 11 to 1,386 s each on 4 vCPUs (AMD EPYC, Intel Xeon).", "vibrations by B3LYP-D4 in C-PCM water, in PySCF, 7 runs (18 to 28 atoms): 365 to 1,533 s each on 16 vCPUs (AMD EPYC, Intel Xeon).", "a search of outer waters by a learned potential (OrbMol-v2, with a cheap continuum), 3 runs (57 to 61 atoms): 1,139 to 1,384 s each on 32 vCPUs (AMD EPYC).", "relaxation with outer waters by B3LYP-D4 in C-PCM water, in PySCF, 2 runs (60 to 61 atoms): 1,222 to 1,264 s each on 32 vCPUs (AMD EPYC, Intel Xeon).", "vibrations with outer waters by B3LYP-D4 in C-PCM water, in PySCF, 8 runs (60 to 61 atoms): 1,657 to 2,458 s each on 32 vCPUs (AMD EPYC).", "def2-TZVPD single points in PySCF, in three functionals in SMD water, 2 runs (60 to 61 atoms): 1,056 to 1,151 s each on 32 vCPUs (AMD EPYC).", "relaxation with outer waters by B3LYP-D4 in C-PCM water, in PySCF (57 atoms): 1,895 s on 16 vCPUs (Intel Xeon).", "def2-TZVPD single points in PySCF, in three functionals in SMD water (57 atoms): 1,897 s on 16 vCPUs (Intel Xeon)."]}